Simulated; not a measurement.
{"formula": "RbCuMgSe2", "space_group": "Cmme", "property": "refractive index and optical absorption", "method": {"name": "r²SCAN+rVV10 by independent particles, moved to HSE06's gap, without excitons, local fields, phonons or spin–orbit coupling", "program": "dft", "known_error": "In our tests on 54 crystals with direct gaps over 1.2 eV, it missed the refractive index measured below the gap by 3% on average, while Abbe numbers were about a quarter too high, and absorption near the edge was often only half the measured."}, "notes": ["The onsets share the error of HSE06's gap. In our tests on 80 compounds of Cu or Ag, HSE06 missed the measured gap by 0.35 eV on average, and was usually too narrow.", "Coordinates of k are in the reciprocal axes of the conventional cell.", "The remaining notes are on the crystal's structure and ground state.", "r²SCAN+rVV10 puts Cu's and Ag's filled d levels too high, so such a compound's gap is typically 0.6 to 1.1 eV too narrow, and can close."], "values": {"refractive_index_at_long_wavelengths": 2.12, "electronic_permittivity": 4.51, "refractive_index_at_589_nm": 2.22, "refractive_index_at_589_nm_by_polarisation": {"along a": 2.22, "along b": 2.2, "along c": 2.24}, "birefringence_at_long_wavelengths": 0.028, "birefringence_at_589_nm": 0.037, "abbe_number": 16, "onset_of_direct_absorption_at_1_per_μm_eV": 3.46, "onset_above_band_gap_eV": 0.16, "onset_of_direct_absorption_at_10_per_μm_eV": 4.22, "direct_absorption_at_589_nm_per_μm": 0, "efficiency_of_an_ideal_solar_cell_0.5_μm_thick_by_direct_absorption_percent": 1.5}, "structure": {"cell": {"a": 6.329, "b": 14.227, "c": 5.861}, "sites": [["Rb", "4g", 0, 0.25, 0.2308], ["Cu", "4c", 0, 0, 0], ["Mg", "4b", 0.25, 0, 0.5], ["Se", "8m", 0, 0.1109, 0.7241]], "relaxed_in": "r²SCAN+rVV10", "starting_structure": "a calculated one from the Alexandria database"}, "ground_state": {"method": "r²SCAN+rVV10", "program": "dft", "energy_above_hull_meV_per_atom": 39, "magnetic_order": "none"}, "notes_on_the_results": {"notes": ["Every transition is moved up by 0.91 eV, which makes the least direct gap 3.33 eV, as in HSE06. The band gap in HSE06 is 3.30 eV, and without phonons nothing is absorbed between the two.", "The transition across r²SCAN+rVV10's least direct gap, at the zone-boundary point k = (0, 1, 0), is weak: its Kane energy 2|p|²/m is 0.83 eV, as a mean over polarisations (0.00 along a, 0.00 along b and 2.5 along c). The first transition at that point whose mean Kane energy is 1 eV or more lies 0.26 eV higher.", "Some polarisation reaches 1 per μm at 3.36 eV, and at 3.59 eV all of them do, a spread of 0.23 eV. By axis, it is first reached at 3.59 eV along a, 3.57 eV along b and 3.36 eV along c.", "Up to 10 eV, the mean ε₂, smoothed by 0.1 eV, has peaks of 6.4 at 5.1 eV, 6.2 at 6.9 eV and 6.2 at 8.1 eV."]}, "run_times": {"this_property": ["HSE06 single point with band energies (10 atoms, 36 k-points, bands at 2 k-points): 30 s on 16 vCPUs (Intel Xeon).", "r²SCAN+rVV10 single point with independent-particle optics (10 atoms, 64 k-points, 32-point k-mesh for the optics, 118 bands, k·p interpolation between the k-points): 72 s on 4 vCPUs (Intel Xeon).", "r²SCAN+rVV10 single point with independent-particle optics (10 atoms, 64 k-points, 1 k-point for the optics, 19 empty bands): 32 s on 4 vCPUs (Intel Xeon).", "Together these used 15 vCPU-minutes."]}}